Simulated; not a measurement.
{"formula": "Ba2SrO3", "space_group": "Immm", "property": "point defect", "of": {"defect": "O vacancy", "site": ["O", "4j", 0.5, 0, 0.154]}, "method": {"name": "r²SCAN supercell at one k-point, searched from several starting structures in PBEsol, corrected for its size, and set against HSE06's band edges", "program": "VASP 6.6.1, with our DFT code for the band edges and the permittivity, and pydefect 0.10.1 for the correction", "known_error": "Seven anion vacancies' levels were 0.6 eV from measured ones on average; formation energies were 0.5 eV off for Schottky and Frenkel pairs, nearly all in halides, and a like calculation of neutral oxygen vacancies was 0.8 eV off."}, "notes": ["The remaining notes are on the crystal's structure and ground state.", "The gap in r²SCAN is typically 20 to 30% too narrow, by our tests."], "caution": "Some of these results are doubtful; see the notes after them.", "structure": {"cell": {"a": 3.813, "b": 5.417, "c": 11.556}, "sites": [["Ba", "4i", 0, 0, 0.3346], ["Sr", "2a", 0, 0, 0], ["O", "2d", 0.5, 0, 0.5], ["O", "4j", 0.5, 0, 0.154]], "relaxed_in": "r²SCAN", "starting_structure": "a calculated one from the Alexandria database"}, "values": {"host_band_gap_eV": 3.54, "stable_charges": [2, 1, 0], "further_charges_may_be_stable": true, "transition_levels": [{"charges": "+2/+1", "above_valence_band_eV": 2.21, "below_conduction_band_eV": 1.33}, {"charges": "+1/0", "above_valence_band_eV": null, "below_conduction_band_eV": null}], "formation_energy_with_fermi_level_at_valence_band_top_eV": {"+2": -4.68, "+1": -2.48, "0": null}, "formation_energy_with_fermi_level_in_mid_gap_eV": -1.14, "growth_for_these_energies": {"favours_the_defect": "most", "chemical_potentials_from_elements_at_0_K_eV": {"O": -5.46}, "in_equilibrium_with": ["the phases into which the crystal would decompose, in its place", "solid BaO from the Materials Project", "solid Ba₂O from our own calculations"]}, "opposite_growth": {"chemical_potentials_from_elements_at_0_K_eV": {"O": -1.1}, "in_equilibrium_with": ["the phases into which the crystal would decompose, in its place", "O₂ gas at 1000 K and 1 bar"], "adds_to_formation_energy_eV": 4.36}, "unpaired_electrons": {"+2": 0, "+1": 1}, "capture_of_a_carrier": {"charge_before": 1, "captures": "hole", "zero_phonon_line_eV": 2.21, "relaxation_energy_eV": 0.62, "mean_phonon_energy_meV": 40, "huang_rhys_factor": 15.6, "classical_barrier_to_nonradiative_capture_eV": 1.01, "emission_peak_if_radiative_eV": 1.59, "emission_width_at_300_K_eV": 0.46}}, "ground_state": {"method": "r²SCAN", "program": "our DFT code", "energy_above_hull_meV_per_atom": 21, "magnetic_order": "none"}, "notes_on_the_results": {"notes": ["Charges from +2 to 0 were calculated, in a supercell of 54 atoms whose images lie 11.4 Å apart. There, at one mean-value k-point, away from Γ, VASP relaxed six defect structures with PBEsol, and then, with r²SCAN, the best at each charge that the defect held. A relaxation stops, often at its first step in the second functional, once it is predicted to gain under 4 meV more in the first or 8 meV in the second, and that gain is counted. One that runs out of steps may have up to 50 meV left. The size correction (after Kumagai and Oba) uses a static permittivity of 35 to 44 by axis. Of two sites it is on the one that is lowest at a charge of +2, by 0.09 eV in PBEsol. Its other charges were started only there, and on another site its levels may differ.", "Aligned by the mean electrostatic potential, HSE06's valence-band top lies 0.74 eV below r²SCAN's, and its conduction-band bottom 0.31 eV above r²SCAN's, whose gap is 2.50 eV with the supercell's settings. Unless it is said below, a deep level stays put while those edges move, so its depth changes by that edge's shift.", "The level (+1/0) isn't given: a further electron may well be held like the one before it, but this method can't show how deeply. It isn't known whether the defect can turn negative.", "At a charge of +2, its 2 nearest Sr (at first 2.61 Å away) move about 0.25 Å outwards, and its 4 nearest Ba (at first 2.71 to 2.83 Å away) move about 0.1 Å outwards. At a charge of +1, with one unpaired electron and 71% of the atoms' spin on four Ba and two Sr, its 2 nearest Sr (at first 2.61 Å away) move about 0.15 Å outwards, and its 4 nearest Ba (at first 2.71 to 2.83 Å away) move about 0.1 Å outwards.", "These energies put the crystal 21 meV per atom above its competing phases of other formulas, which is within the functional's error, so it is taken as level with them, which narrows the chemical potentials' range or fixes them.", "At a charge of +1 the defect can capture a hole from the valence-band top, which frees 2.21 eV. The atoms then move, by 1.6 amu^½ Å in mass-weighted distance, and give 0.62 eV to phonons, so the emission peaks at 1.59 eV. Of that relaxation, 0.37 eV is the correction for the cell's size, mostly for the ions' polarisation beyond it. The motion and its forces are only those within the cell. By the forces that set off that motion, the phonons' mean energy is 40 meV, and so the Huang–Rhys factor is 16. That makes the band 0.37 eV wide at half its height in the cold, and 0.46 eV at 300 K. The two states' parabolas cross 1.0 eV up, which is the classical barrier to capture without light. Any error in HSE06's gap passes into these energies. Stiff modes rule the phonons' mean energy, so the Huang–Rhys factor is a lower bound. In our tests in GaN, this method's emission peaks were 0.15 to 0.9 eV too low.", "These further numbers aren't settled. By r²SCAN's own states, at +2, +1 and 0, (+1/0) lies 0.13 eV inside the conduction band.", "These numbers aren't settled, and are only for information. With the Fermi level at the valence-band top, the formation energy came out at 1.06 eV or less at a charge of 0. A bound isn't a run's energy, but that of the next charge with a weakly bound carrier added.", "O₂ is taken as no richer than at 1000 K and 1 bar, and all else is at 0 K. With the Fermi level less than 2.48 eV above the valence-band top its energy is below zero, so it would form until it had pushed the Fermi level back.", "HSE06 often makes so wide a gap too narrow, by a few tenths of an eV or, in the widest, by over 2 eV, so levels may lie further from one edge or both than is given, and one just inside the true gap may be missed. The edges' error also passes into the formation energies of charged states, and of those with a shallow or localised carrier.", "Another form of this crystal is 2 meV per atom lower, so this one may be unstable to a distortion that this supercell can't hold."]}, "run_times": {"this_property": ["Our DFT code, r²SCAN single point (6 atoms, 72 k-points): 7 s on 4 vCPUs (AMD EPYC).", "Our DFT code, HSE06 single point (6 atoms, 72 k-points): 13 s on 16 vCPUs (AMD EPYC).", "Our DFT code, r²SCAN single point with band energies (6 atoms, 144 k-points, bands at 4 k-points): 7 s on 4 vCPUs (AMD EPYC).", "Our DFT code, r²SCAN DFPT Γ-point phonons, permittivity and Born charges with their ground state (6 atoms, 128 k-points, further k-points of its own for the field's response): 13 s on 16 vCPUs (AMD EPYC).", "pydefect, finite-size charge corrections, 8 runs: 2 s each on 4 vCPUs, summing to 16 s.", "Its runs, timed or not, include those on the perfect crystal, and any on an element, but not those behind its hull of competing phases."]}}